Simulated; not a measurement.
{"formula": "Sr6SeS5", "space_group": "C2/m", "property": "point defect", "of": {"defect": "F on S's site", "site": ["S", "4h", 0, 0.1659, 0.5]}, "method": {"name": "r²SCAN+rVV10 supercell at one k-point, searched from several starting structures in PBEsol, corrected for its size, and set against HSE06's band edges", "program": "VASP 6.6.1, with our DFT code for the band edges and the permittivity, and pydefect 0.10.1 for the correction"}, "notes": ["The remaining notes are on the crystal's structure and ground state.", "The gap in r²SCAN+rVV10 is typically 20 to 30% too narrow, by our tests."], "caution": "Some of these results are doubtful; see the notes after them.", "structure": {"cell": {"a": 7.416, "b": 12.844, "c": 7.414, "beta": 109.48}, "sites": [["Sr", "4i", 0.2543, 0, 0.7466], ["Sr", "8j", 0.2464, 0.3306, 0.7477], ["Se", "2a", 0, 0, 0], ["S", "2d", 0, 0.5, 0.5], ["S", "4g", 0, 0.3333, 0], ["S", "4h", 0, 0.1659, 0.5]], "relaxed_in": "r²SCAN+rVV10", "starting_structure": "a calculated one from the Alexandria database"}, "values": {"host_band_gap_eV": 3.35, "stable_charges": [1, 0], "transition_levels": [{"charges": "+1/0", "above_valence_band_eV": 3.24, "below_conduction_band_eV": 0.12}], "formation_energy_with_fermi_level_at_valence_band_top_eV": {"+1": -2.08, "0": 1.16, "-1": 4.89}, "formation_energy_with_fermi_level_in_mid_gap_eV": -0.4, "growth_for_these_energies": {"favours_the_defect": "most", "chemical_potentials_from_elements_at_0_K_eV": {"F": -6.42, "S": -4.98}, "in_equilibrium_with": ["elemental Sr", "solid SrS from the Materials Project", "solid SrF₂ from the Materials Project"]}, "unpaired_electrons": {"+1": 0, "0": 1}}, "ground_state": {"method": "r²SCAN+rVV10", "program": "our DFT code", "energy_above_hull_meV_per_atom": 4, "magnetic_order": "none"}, "notes_on_the_results": {"notes": ["Charges from +1 to −1 were calculated, in a supercell of 48 atoms whose images lie 11.3 Å apart. There, at one mean-value k-point, away from Γ, VASP relaxed 14 defect structures with PBEsol, and then, with r²SCAN+rVV10, the best at each charge that the defect held. A relaxation stops, often at its first step in the second functional, once it is predicted to gain under 4 meV more in the first or 8 meV in the second, and that gain is counted. One that runs out of steps may have up to 50 meV left. The size correction (after Kumagai and Oba) uses a static permittivity of 10.3. Of three sites it is on the one that is lowest at a charge of +1, by 0.11 and 0.11 eV in PBEsol. Its other charges were started only there, and on another site its levels may differ.", "Aligned by the mean electrostatic potential, HSE06's valence-band top lies 0.38 eV below r²SCAN+rVV10's, and its conduction-band bottom 0.21 eV above r²SCAN+rVV10's, whose gap is 2.76 eV with the supercell's settings. Unless it is said below, a deep level stays put while those edges move, so its depth changes by that edge's shift.", "No negative state was found to be stable in the gap (though the crossing (0/−1) lies only 0.37 eV inside the conduction band).", "At a charge of +1, it has 3 Sr at 2.60 to 2.68 Å, where S had 6 Sr at 2.99 to 3.04 Å (of which 3 Sr are now 3.58 to 3.62 Å away), and lies 0.6 Å off the site. At a charge of 0, with one unpaired electron and 65% of the atoms' spin on three Sr and one F, it has 3 Sr at 2.43 Å, where S had 6 Sr at 2.99 to 3.04 Å (of which 3 Sr are now 3.91 to 3.99 Å away), and lies 1.2 Å off the site.", "At a charge of −1 it or the atoms near it can rearrange, but the best such structure that was found misses being stable by 0.37 eV where it comes nearest: it has 4 Sr at 2.40 to 2.62 Å, where S had 6 Sr at 2.99 to 3.04 Å (of which 3 Sr are now 4.77 to 4.84 Å away), and lies 2.4 Å off the site.", "These energies put the crystal 4 meV per atom above its competing phases of other formulas, which is within the functional's error, so it is taken as level with them, which narrows the chemical potentials' range or fixes them.", "At a charge of −1 the extra electrons spread widely from each of the search's usual starting structures that settled in PBEsol, whose conduction band lies too low. So four distorted starting structures were relaxed again at a k-point where that band lies 0.40 eV higher. The lowest structure that kept those electrons localised was relaxed in r²SCAN+rVV10 at the usual k-point, and kept them there too.", "F₂ is taken as no richer than at 1000 K and 1 bar, and all else is at 0 K. With the Fermi level less than 2.08 eV above the valence-band top its energy is below zero, so it would form until it had pushed the Fermi level back.", "Only the nearest neighbours are listed, so longer bonds may be left out. HSE06 often makes so wide a gap too narrow, by a few tenths of an eV or, in the widest, by over 2 eV, so levels may lie further from one edge or both than is given, and one just inside the true gap may be missed. The edges' error also passes into the formation energies of charged states, and of those with a shallow or localised carrier."], "on_the_method": {"known_error": "Twenty donors' levels were 0.15 eV from measured ones on average, but the seven deeper than 0.1 eV were 0.4 off and the worst 1.4; formation energies were 0.5 eV off for Schottky and Frenkel pairs, nearly all in halides, and a like calculation of neutral oxygen vacancies was 0.8 eV off."}}, "run_times": {"this_property": ["Our DFT code, r²SCAN single point, 2 runs (12 atoms): 9 s (3×3×3 k-mesh) and 21 s (5×5×5 k-mesh) on 4 vCPUs (AMD EPYC).", "Our DFT code, r²SCAN single point with band energies (12 atoms, 3×3×3 k-mesh, bands at 77 k-points): 9 s on 16 vCPUs (AMD EPYC).", "Our DFT code, r²SCAN single point with band energies, 2 runs (12 atoms, 3×3×3 k-mesh): 11 s (bands at 17 k-points) and 13 s (bands at 18 k-points) on 4 vCPUs (AMD EPYC).", "Our DFT code, HSE06 single point with band energies, 2 runs (12 atoms, 3×3×3 k-mesh): 45 s (bands at 3 k-points) and 54 s (bands at 1 k-point) on 16 vCPUs (AMD EPYC).", "Our DFT code, r²SCAN single point with band energies (12 atoms, 4×4×4 k-mesh, bands at 4 k-points): 11 s on 4 vCPUs (AMD EPYC).", "Our DFT code, r²SCAN DFPT Γ-point phonons, permittivity and Born charges with their ground state (12 atoms, 3×3×3 k-mesh, further k-points of its own for the field's response): 36 s on 16 vCPUs (AMD EPYC).", "pydefect, finite-size charge corrections, 13 runs: 2 s each on 4 vCPUs, summing to 26 s.", "Its runs, timed or not, include those on the perfect crystal, and any on an element, but not those behind its hull of competing phases."]}}